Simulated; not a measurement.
{"formula": "Zr4Co2AsP", "space_group": "Pm", "property": "relaxed structure and formation energy", "method": {"name": "r²SCAN", "program": "dft", "known_error": "On magnetic metals in our tests, it missed measured formation enthalpies by 0.08 eV per atom and volumes by 2% on average. Its competing phases and elements may have used any of our builds. Put on one zero, their energies agreed within 0.13 meV per atom in nine of ten, but about one magnetic run in fifty ended in another state."}, "notes": ["A learned potential took the relaxation's first steps, and DFT finished it. No distortion of lower symmetry was looked for, except any that an order of spins or orbitals brings, so the crystal may be unstable against one.", "The hull is built from a list of measured and predicted phases of these elements, in the same method. Most of those were relaxed by a learned potential and then loosely by DFT, which in a few left the potential's cell as it was.", "In our tests the cohesive energies of 22 transition metals missed by 0.4 eV per atom on average, and a compound carries its elements' errors in proportion.", "The states at the Fermi level are averaged over about 0.1 eV.", "A label such as Zr1 counts that element's sites, in the structure's order.", "Our list of phases has no other structure of this formula, so none was compared.", "r²SCAN puts the magnetic metals Cr, Fe and Co too low in energy beside many of their compounds, so one that has been made can seem unstable, most of all where that element is among its competing phases. In our tests, the formation energies of CoSb, Co₂P, Zr₂Co, HfCo₂, FeGe, FeSi and Cr₃Si lay about 0.1 to 0.2 eV per atom above measured ones, but those of Pt's alloys with Cr or Fe (CrPt₃, FePt, FePt₃ and Fe₃Pt) lay about as far below.", "r²SCAN can give a metal moments that are too large, or that the real one lacks, and can choose the wrong order."], "structure": {"cell": {"a": 5.295, "b": 3.67, "c": 7.532, "beta": 109.87}, "sites": [["Zr", "1a", 0, 0, 0], ["Zr", "1a", 0.4805, 0, 0.4915], ["Zr", "1b", 0.0789, 0.5, 0.656], ["Zr", "1b", 0.5432, 0.5, 0.1245], ["Co", "1a", 0.4184, 0, 0.8546], ["Co", "1b", 0.1504, 0.5, 0.2745], ["As", "1a", 0.9112, 0, 0.3579], ["P", "1b", 0.6378, 0.5, 0.7789]], "relaxed_in": "r²SCAN", "before_relaxation": {"source": "a calculated one from the Open Quantum Materials Database", "space_group": "Pm", "cell": {"a": 5.314, "b": 3.679, "c": 7.502, "beta": 110.31}, "sites": [["Zr", "1a", 0, 0, 0], ["Zr", "1a", 0.4805, 0, 0.4893], ["Zr", "1b", 0.0744, 0.5, 0.6562], ["Zr", "1b", 0.5412, 0.5, 0.1238], ["Co", "1a", 0.4226, 0, 0.8559], ["Co", "1b", 0.1419, 0.5, 0.2703], ["As", "1a", 0.9123, 0, 0.3573], ["P", "1b", 0.6337, 0.5, 0.7773]]}}, "values": {"formation_energy_eV_per_atom": -0.886, "energy_above_hull_meV_per_atom": 25, "cohesive_energy_eV_per_atom": 5.69, "band_gap_eV": 0.0, "states_at_fermi_level_per_eV_per_atom": 0.65, "unenhanced_sommerfeld_coefficient_mJ_per_K2_per_mol_of_atoms": 1.52, "density_g_per_cm3": 7.1, "volume_Å3_per_atom": 17.2, "magnetic_order": "antiferromagnetic", "kind_of_order_is_decided_in_this_method": true, "net_moment_μB_per_formula_unit": 0.0, "dimensions_of_bonding": 3, "is_polar": true, "nearest_neighbours_Å": {"Co–P": 2.34, "Co–As": 2.43, "Zr–Co": 2.65}, "neighbours": {"Zr1": "4 Co (2 at 2.68, 1 at 2.78 and 1 at 2.90 Å), 2 P at 2.77 Å, 1 As at 2.89 Å and 9 Zr at 3.27 to 3.71 Å", "Zr2": "3 Co (2 at 2.67 and 1 at 2.86 Å), 2 P at 2.74 Å, 2 As at 2.79 and 2.83 Å and 9 Zr at 3.35 to 3.71 Å", "Zr3": "3 Co (2 at 2.65 and 1 at 3.02 Å), 2 P at 2.78 and 2.79 Å, 2 As at 2.80 Å and 9 Zr at 3.32 to 3.67 Å", "Zr4": "4 Co (2 at 2.65, 1 at 2.68 and 1 at 3.02 Å), 1 P at 2.81 Å, 2 As at 2.82 Å and 9 Zr at 3.27 to 3.67 Å", "Co1": "2 P at 2.34 Å (103° apart) and 7 Zr at 2.65 to 2.90 Å", "Co2": "2 As at 2.43 Å (98° apart) and 7 Zr (2 at 2.67, 3 at 2.68 and 2 at 3.02 Å)", "As": "2 Co at 2.43 Å (98° apart) and 7 Zr at 2.79 to 2.89 Å", "P": "2 Co at 2.34 Å (103° apart) and 7 Zr at 2.74 to 2.81 Å"}, "shortest_distances_of_other_pairs_Å": {"Co–Co": 3.67}, "lowest_mixture_of_other_formulas": [{"formula": "ZrCo", "space_group": "Pm-3m", "share_of_atoms": 0.333, "formation_energy_eV_per_atom": -0.318, "structure_is_from": "the Materials Project"}, {"formula": "Zr3As2", "space_group": "Pnma", "share_of_atoms": 0.312, "formation_energy_eV_per_atom": -1.201, "structure_is_from": "the Materials Project"}, {"formula": "ZrCoP", "space_group": "Pnma", "share_of_atoms": 0.25, "formation_energy_eV_per_atom": -1.141, "structure_is_from": "the Materials Project"}, {"formula": "Zr3P2", "space_group": "Pnma", "share_of_atoms": 0.104, "formation_energy_eV_per_atom": -1.387, "structure_is_by_analogy": true}], "energy_above_that_mixture_meV_per_atom": 25}, "notes_on_the_results": {"notes": ["Through its 1 As and 2 P, Zr1 shares edges with 3 Zr, and corners with 12 Zr (Zr–P/As–Zr 73 to 152°). Through their 2 As and 2 P, Zr2 and Zr3 each share edges with 5 Zr, and corners with 14 Zr (Zr–As/P–Zr 73 to 153°). Through its 2 As and 1 P, Zr4 shares edges with 3 Zr, and corners with 12 Zr (Zr–As/P–Zr 75 to 153°). That count leaves out Co.", "The formation energy is relative to ω-Zr (lower in r²SCAN than its usual form), ferromagnetic fcc Co (lower in r²SCAN than its usual form), black As (not its usual form) and black P (measured enthalpies usually start from red P or else from white P, which lies higher)."]}, "run_times": {"relaxation_and_ground_state": ["The learned potential PET-OMat, first guess at the structure, which DFT may not use (8 atoms): 11 s on 4 vCPUs (AMD EPYC).", "r²SCAN single point, 7 runs (8 atoms): from 20 s (324 k-points, light settings) to 30 s (72 k-points, spin-polarised) on 4 vCPUs (AMD EPYC), summing to 2.7 min.", "r²SCAN single point, 14 runs: from 14 s (8 atoms, 630 k-points) to 2.5 min (32 atoms, 98 k-points, spin-polarised, light settings) on 16 vCPUs (AMD EPYC), summing to 13 min.", "r²SCAN relaxation, 4 runs: from 13 s (8 atoms, 270 k-points, 5 steps) to 2.0 min (16 atoms, 144 k-points, spin-polarised, 6 steps) on 16 vCPUs (AMD EPYC), summing to 3.8 min.", "r²SCAN single point with band energies (16 atoms, 336 k-points, bands at 434 k-points, spin-polarised): 3.2 min on 16 vCPUs (AMD EPYC).", "Together these used 5.4 vCPU-hours."]}}